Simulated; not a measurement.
{"formula": "RbAuSe", "space_group": "Pmma", "property": "refractive index and optical absorption", "method": {"name": "r²SCAN+rVV10 by independent particles, moved to HSE06's gap, without excitons, local fields, phonons or spin–orbit coupling", "program": "dft", "known_error": "In our tests on 54 crystals with direct gaps over 1.2 eV, it missed the refractive index measured below the gap by 3% on average, while Abbe numbers were about a quarter too high, and absorption near the edge was often only half the measured."}, "notes": ["If p, d or f levels of Au form a band edge, spin–orbit coupling mixes them, which can brighten a weak or forbidden transition, though not one that parity forbids, and can shrink the spread between polarisations.", "The onsets share the error of HSE06's gap. In our tests on 150 semiconductors to which it gave 1 to 4 eV, HSE06 missed the measured gap by 0.3 eV on average, and was up to about 1 eV too narrow in ionic ones.", "The remaining notes are on the crystal's structure and ground state.", "The gap in r²SCAN+rVV10 is typically 20 to 30% too narrow, by our tests.", "With spin–orbit coupling a gap in r²SCAN+rVV10 is usually too narrow, so it needn't be nearer the real one than the gap without."], "caution": "Some of these results are doubtful; see the notes after them.", "structure": {"cell": {"a": 5.745, "b": 4.733, "c": 6.86}, "sites": [["Rb", "2e", 0.25, 0, 0.3145], ["Au", "2b", 0, 0.5, 0], ["Se", "2f", 0.25, 0.5, 0.7087]], "relaxed_in": "r²SCAN+rVV10", "starting_structure": "a calculated one from the Alexandria database"}, "values": {"refractive_index_at_long_wavelengths": 2.39, "electronic_permittivity": 5.69, "refractive_index_at_589_nm": 2.86, "refractive_index_at_589_nm_by_polarisation": {"along a": 3.69, "along b": 2.03, "along c": 2.6}, "birefringence_at_long_wavelengths": 0.763, "birefringence_at_589_nm": 1.664, "abbe_number": null, "onset_of_direct_absorption_at_1_per_μm_eV": 2.16, "onset_above_band_gap_eV": 0.3, "onset_of_direct_absorption_at_10_per_μm_eV": 2.34, "direct_absorption_at_589_nm_per_μm": 0.021, "efficiency_of_an_ideal_solar_cell_0.5_μm_thick_by_direct_absorption_percent": 16.3}, "ground_state": {"method": "r²SCAN+rVV10", "program": "dft", "energy_above_hull_meV_per_atom": 5, "magnetic_order": "none"}, "notes_on_the_results": {"notes": ["Every transition is moved up by 0.46 eV, which makes the least direct gap 2.05 eV, as in HSE06. The band gap in HSE06 is 1.87 eV, and without phonons nothing is absorbed between the two.", "The transition across r²SCAN+rVV10's least direct gap, at Γ, is weak: its Kane energy 2|p|²/m is 0.03 eV, as a mean over polarisations (0.00 along a, 0.09 along b and 0.00 along c). The first transition at that point whose mean Kane energy is 1 eV or more lies 0.18 eV higher.", "Some polarisation reaches 1 per μm at 2.15 eV, and at 3.18 eV all of them do, a spread of 1.03 eV. By axis, it is first reached at 2.15 eV along a, 3.09 eV along b and 3.18 eV along c.", "Up to 9 eV, the mean ε₂, smoothed by 0.1 eV, has peaks of 4.4 at 2.8 eV, 6.1 at 4.1 eV, 8.0 at 4.8 eV and 6.4 at 5.8 eV.", "Light of 589 nm lies above the direct gap, so the index there is the real part of a complex one, which we haven't tested and which can change fast with the wavelength. The mean index rises by 0.2536 from 656 to 486 nm, for an Abbe number of 7.4, which doesn't count, since the crystal absorbs at or near those wavelengths.", "Sunlight (AM1.5G) offers 17.9 mA/cm² above the band gap of 1.87 eV, of which a film 500 nm thick on a mirror, with no reflection at its front, absorbs 11.4 by direct transitions. With only the radiative loss of a perfect absorber with that gap, a film's efficiency would be 16.3%.", "Spin–orbit coupling, which is left out, narrows the least direct gap by 0.14 eV, and may move the onsets by as much.", "The remaining notes are on the crystal's structure and ground state.", "The crystal lies 5 meV per atom above another structure of this formula, a measured one (COD 8103428) in space group Cmcm."]}, "run_times": {"this_property": ["HSE06 single point with band energies (6 atoms, 72 k-points, bands at 3 k-points): 25 s on 16 vCPUs (Intel Xeon).", "r²SCAN+rVV10 single point with independent-particle optics (6 atoms, 96 k-points, 48-point k-mesh for the optics, 78 bands, k·p interpolation between the k-points): 47 s on 4 vCPUs (Intel Xeon).", "r²SCAN+rVV10 single point with independent-particle optics (6 atoms, 96 k-points, 1 k-point for the optics, 13 empty bands): 19 s on 4 vCPUs (Intel Xeon).", "Together these used 11 vCPU-minutes."]}}